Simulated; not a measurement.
{"formula": "Y8CAs3Te3", "space_group": "R-3m", "property": "electric field gradients and quadrupole couplings", "method": {"name": "r²SCAN+rVV10", "program": "dft", "known_error": "In our tests on 74 crystals, 83 quadrupole couplings of various elements lay typically 10% from the measured ones, and within 25% four times in five, though small ones can be far off."}, "notes": ["The gradients are for atoms at rest. Vzz is the tensor's principal value of largest size. A coupling is the size of eQVzz/h, for the isotope's tabulated quadrupole moment Q (Stone, IAEA, INDC(NDS)-0833, 2021). A site's number counts its element's sites in the structure's order.", "Spin–orbit coupling is left out, which can move the gradients at and beside Te. In our tests it moved some heavy elements' by next to nothing, and Bi's in Bi₂Se₃ by over half."], "caution": "Some of these results are doubtful; see the notes after them.", "values": {"sites": {"Y1": {"Vzz_1e21_V_per_m2": 0.98, "asymmetry": 0.0}, "Y2": {"Vzz_1e21_V_per_m2": 1.58, "asymmetry": 0.31}, "C": {"Vzz_1e21_V_per_m2": 0.1, "asymmetry": 0.0}, "As": {"Vzz_1e21_V_per_m2": -2.11, "asymmetry": 0.77, "Vzz_axis": "at 15° to its shortest bond (to Y)", "isotope": "75As", "quadrupole_coupling_size_MHz": 15.8, "highest_NQR_line_MHz": 8.67}, "Te": {"Vzz_1e21_V_per_m2": 4.18, "asymmetry": 0.44}}}, "structure": {"cell": {"a": 8.191, "c": 21.066}, "sites": [["Y", "6c", 0, 0, 0.2614], ["Y", "18h", 0.15, 0.85, 0.0668], ["C", "3a", 0, 0, 0], ["As", "9e", 0.5, 0, 0], ["Te", "9d", 0.5, 0, 0.5]], "relaxed_in": "r²SCAN+rVV10", "starting_structure": "a calculated one from the Alexandria database"}, "ground_state": {"method": "r²SCAN+rVV10", "program": "dft", "energy_above_hull_meV_per_atom": 88, "magnetic_order": "none"}, "notes_on_the_results": {"notes": ["By Löwdin's projections, As's p orbital along the axis of Vzz holds 1.35 electrons, and the two across it 1.35 each on average. These counts move charge from anions to cations, so they compare only between sites with like neighbours, and to about 0.03 electron. In our tests an imbalance of under 0.2 electron followed the gradient poorly.", "At Y1, Y2, C and Te, a coarser mesh of k-points may change the gradient by up to a quarter, or by 0.04 × 10²¹ V/m² where it is small."]}, "run_times": {"this_property": ["r²SCAN+rVV10 single point with electric field gradients, 2 runs (15 atoms): 23 s (6×6×6 k-mesh) and 29 s (448 k-points) on 16 vCPUs (Intel Xeon).", "r²SCAN+rVV10 single point (15 atoms, 6×6×6 k-mesh): 22 s on 16 vCPUs (Intel Xeon).", "Together these used 20 vCPU-minutes."]}}